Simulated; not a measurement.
{"formula": "Sc3Zn2In4", "space_group": "C2/m", "property": "plasma frequency and Fermi velocity", "method": {"name": "r²SCAN", "program": "The DFT code and BoltzTraP2 26.3.1", "known_error": "In our tests on 28 metals, its plasma frequencies missed the measured ones by 13% in the median and were mostly too high, most of all in the magnets Fe and FeSn, at 1.7 and 2.6 times the measured."}, "notes": ["BoltzTraP2 interpolated the bands from 852 irreducible k-points. The sums over the Fermi surface are at 300 K, without spin–orbit coupling. The plasma frequency is Drude's, unscreened. All electrons are taken to have one mean free path λ, which isn't calculated. Correlations that make electrons heavier are left out."], "values": {"plasma_frequency_eV": 4.01, "rms_fermi_velocity_1e5_m_per_s": 5.19, "resistivity_times_mean_free_path_1e-16_ohm_m2": 16.8, "lowest_plasma_frequency_eV": 3.71, "highest_plasma_frequency_eV": 4.42, "resistivity_times_mean_free_path_along_best_axis_1e-16_ohm_m2": 14.5, "resistivity_times_mean_free_path_along_worst_axis_1e-16_ohm_m2": 19.5}, "structure": {"cell": {"a": 10.459, "b": 4.651, "c": 8.717, "beta": 118.26}, "sites": [["Sc", "2a", 0, 0, 0], ["Sc", "4i", 0.3349, 0, 0.3358], ["Zn", "4i", 0.3904, 0, 0.7177], ["In", "4i", 0.062, 0, 0.3866], ["In", "4i", 0.286, 0, 0.9383]], "relaxed_in": "r²SCAN", "starting_structure": "a calculated one from the Alexandria database"}, "ground_state": {"method": "r²SCAN", "program": "dft", "energy_above_hull_meV_per_atom": 52, "magnetic_order": "none"}, "notes_on_the_results": {"notes": ["The plasma frequency is 4.42 eV normal to the bc plane, 3.87 along b and 3.71 along c, with a root mean square of 4.01. On their own k-mesh, these sums have 0.47 states per eV and atom at the Fermi level.", "The resistivity times λ is 14.5 × 10⁻¹⁶ Ω m² at 9° from the normal to the bc plane, 17.0 along b and 19.5 at 9° from c, with a harmonic mean of 16.8."]}, "run_times": {"this_property": ["r²SCAN single point with band energies, 5 runs (9 atoms, 240 k-points): from 10 s (bands at 113 k-points) to 17 s (bands at 320 k-points) on 16 vCPUs (AMD EPYC), summing to 63 s.", "BoltzTraP2, band interpolation and Boltzmann transport, 3 runs (9 atoms, 7 bands): from 3 s (113 irreducible k-points) to 8 s (852 irreducible k-points) on 4 vCPUs (AMD EPYC), summing to 15 s.", "Together these used 18 vCPU-minutes."]}}